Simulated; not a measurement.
{"formula": "La3YSe6", "space_group": "R-3", "property": "orbital make-up of the electronic states", "method": {"name": "r²SCAN+rVV10, with Löwdin's projections of the states", "program": "our DFT code", "known_error": "In our tests on 61 crystals, our DFT code and VASP agreed within 0.05 eV on a centre and 1 point on a share nine times in ten, but another choice of orbitals often changes a share by 10 to 60% of itself, and typically moves a centre by 0.1 eV, or by 0.3 for an early metal's d and 0.7 for a metal's p."}, "notes": ["Our DFT code projects the states on free atoms' orbitals, made orthogonal by Löwdin's method, and our own script averages over energy, so counts and shares are approximate.", "A shell's centre is the mean energy of the middle 80% of its filled states, over all its element's atoms, and its marks are the means around their 10% and 90% points. Its count includes its share of the bonds, so a formally empty shell has one too.", "The shares of the highest filled and the lowest empty state are means over any states that are degenerate with them. Those within 0.3 eV can differ, since a flatter band nearby can outweigh that state.", "The rest of the states lies in shells that aren't named, such as most elements' outer s, or in no orbital, as between the atoms. Most metals' empty p shells aren't projected on, so their neighbours' counts and shares take in part of that weight.", "The d shells of La and Y are wide enough to take in part of the neighbours' states, so their weight in the filled states can be too high.", "The f shell of La is empty in the free atom, so its count is mixed in from other states, and its weight in the filled states depends much on the projection.", "r²SCAN puts the empty f levels of La too low, so their share of the lowest empty states can be too high.", "These states are calculated without spin–orbit coupling, which would split Se 4p.", "The remaining notes are on the crystal's structure and ground state.", "The gap in r²SCAN+rVV10 is typically 20 to 30% too narrow, by our tests."], "caution": "The crystal's structure or ground state is in some doubt; see the notes after the results.", "values": {"filled_shells": {"La 5d": {"electrons_per_atom": 1.7, "centre_eV": null, "lower_mark_eV": null, "upper_mark_eV": -0.8}, "La 4f": {"electrons_per_atom": 0.2, "centre_eV": -0.93, "lower_mark_eV": -3.7, "upper_mark_eV": -0.2}, "Y 4d": {"electrons_per_atom": 1.8, "centre_eV": null, "lower_mark_eV": null, "upper_mark_eV": -1.0}, "Se 4p": {"electrons_per_atom": 4.7, "centre_eV": -1.43, "lower_mark_eV": -2.6, "upper_mark_eV": -0.4}}, "shares_within_0.3_eV_of_the_valence_band_top_percent": {"Se 4p": 88, "La 4f": 4, "La 5d": 4, "Y 4d": 1, "the rest": 3}, "shares_within_0.3_eV_of_the_conduction_band_bottom_percent": {"La 5d": 51, "La 4f": 23, "Y 4d": 16, "Se 4p": 5, "the rest": 5}, "shares_of_the_highest_filled_state_percent": {"Se 4p": 89, "La 4f": 5, "La 5d": 4, "the rest": 2}, "shares_of_the_lowest_empty_state_percent": {"La 5d": 57, "La 4f": 17, "Y 4d": 15, "Se 4p": 5, "the rest": 5}}, "structure": {"cell": {"a": 12.41, "c": 14.558}, "sites": [["La", "18f", 0.0499, 0.2709, 0.2002], ["Y", "3a", 0, 0, 0], ["Y", "3b", 0, 0, 0.5], ["Se", "18f", 0.022, 0.2067, 0.3984], ["Se", "18f", 0.032, 0.1927, 0.8815]], "relaxed_in": "r²SCAN+rVV10", "starting_structure": "a calculated one from the Alexandria database"}, "ground_state": {"method": "r²SCAN+rVV10", "program": "our DFT code", "energy_above_hull_meV_per_atom": 79, "magnetic_order": "none"}, "notes_on_the_results": {"notes": ["Part of La 5d lies far down, among the s bands, which pull its lower mark down to −10.2 eV, and can pull its centre too, which comes out at −2.47 eV, so neither is given as a value.", "Part of Y 4d lies far down, among the s bands, which pull its lower mark down to −10.7 eV, and can pull its centre too, which comes out at −2.62 eV, so neither is given as a value.", "Energies are from the valence-band top, and states are counted down to −12 eV, or −17 for La 5d, Y 4d and Se 4p. A shell may have gaps between its marks, so its centre is a mean and needn't be a level. Weight in a distant band can pull a mark far out, and the centre too.", "The remaining notes are on the crystal's structure and ground state.", "The crystal lies 79 meV per atom above another structure of this formula, one built by analogy with a form of La₃LuSe₆, in space group Pnnm."]}, "run_times": {"this_property": ["Our DFT code, r²SCAN+rVV10 single point with density of states (20 atoms, 3×3×3 k-mesh, 7×7×7 k-mesh for the density of states): 65 s on 16 vCPUs (Intel Xeon)."]}}